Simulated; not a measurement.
{"property": "XPS core-level shifts at a defect", "host": "wurtzite ZnO", "formula": "ZnO", "space_group": "P6_3mc", "defect": "Mg on a site of Zn next to Sn on a site of Zn", "symbol": "Mg_Zn–Sn_Zn(+2)", "charge": 2, "series": ["Core-level shifts of Mg in wurtzite ZnO", "Core-level shifts of Sn in wurtzite ZnO", "Core-level shifts of the host's atoms around a guest on a site of Zn next to Sn on a site of Zn in wurtzite ZnO"], "method": "Every value is calculated by DFT, and not measured, in the plane-wave PAW program VASP 6.6.1. The cell has 140 sites, on a lattice from r²SCAN in our DFT code, with one mean-value k-point, a cutoff of 410 eV, a finer grid for the density than usual and the PAW files Mg_GW, O, Sn_d and Zn. The start is the lowest state of this charge in an earlier search of many sites, shapes and spins, in r²SCAN and HSE06. Its relaxation is in the meta-GGA r²SCAN, as a closed shell. That state's bonds, charges and core levels are used to choose at most three atoms, within 5.5 Å of the defect. On that structure, r²SCAN, the screened hybrid HSE06 and the GGA PBEsol give each one's binding energy as the difference of two total energies (ΔSCF), without and with a whole core hole. Its electron leaves the cell, the valence electrons relax, and the atoms and the other core electrons are held. The hole has no spin, and there is no spin–orbit coupling. Such an energy holds a constant of the PAW file, so only its shift is given, from a reference in the same supercell. Our own code aligns each cell with the perfect one by its far atoms' core levels, and takes out the potential of a charged defect's images, as Kumagai and Oba's point charges (Phys. Rev. B 89, 195205) in the crystal's calculated static permittivity. Bader charges are from critic2, with the smooth valence density summed in the whole density's basins, so they can differ from all-electron ones. The warm-ups start from neutral atoms' density, which in a charged cell draws a harmless warning from VASP's mixer (BRMIX).", "definitions": "A positive shift is to a higher binding energy. It's that between two peaks of one sample, with one Fermi level, in the limit of few defects. A defect that moves the Fermi level also moves all the peaks together, which isn't counted. A charged defect's own potential is counted, with no screening by free carriers or by a nearby defect of the other sign. The initial-state part is from the Kohn–Sham core level in the ground state, and the screening part is the rest, which is negative where the electrons screen the hole better than at the reference. The final state is the one that an SCF with a closed shell reached, and there are no satellites, widths or intensities. Few atoms lie beside a dilute defect, so a shift doesn't show that its peak could be seen. A small v is a vacancy.", "lab_check": "This method missed its lab check, whose mark was a mean miss of 25%. On 36 shifts of a host's atom with one or two known bonds changed, r²SCAN's mean miss was 0.63 eV, or 56% of the measured shifts' mean size (59% in HSE06 and 52% in PBEsol). Of the 34 that were measured at 0.3 eV or more, it gave 33 the right sign and 1 almost no shift, but it gave the smaller shift of Si–H in silicon the wrong sign. All are lines of O, C, Si, Ge or As, so no metal's line was checked, and none was measured at a lone defect in a bulk crystal. They are of the same bond at a surface, at an interface or in a film, where its strain, screening and charge differ. Our shift was too large in 13 of the 14 where our defect was charged (mostly O–H), and too small in 15 of the 22 where it was neutral. On 6 shifts between two forms of a guest, mostly in heavily doped or implanted samples, r²SCAN's mean miss was 2.55 eV (89%), with every sign right. Most of that miss is from two shifts in SiO₂ between forms of opposite charge, which it made about 2.5 times too large.", "known_error": "In our tests in r²SCAN, a cell about twice as large moved 35 shifts at 16 charged defects by a mean 0.02 eV (1.5% of their mean size) and at most 0.08, and 12 shifts at 6 neutral ones by a mean 0.04 eV (6%) and at most 0.15, at a deep defect in silicon. A cutoff of 600 eV with harder PAW files for the light elements moved 20 shifts by a mean 0.01 eV (0.7%). Like atoms' core levels in the perfect cells differ by up to 0.04 eV, and mostly by under 0.01, so a shift of under 0.1 eV means little. Searching 61 defects again, with three times the random moves, found a lower state at 7 of their 183 stable charges (4%).", "notes": ["In our test on one pair of gas molecules, the frozen core of this PAW file for Mg made the Mg 2p shift 13% larger than all-electron ΔSCF's in PySCF."], "lines": [{"line": "Mg 2p", "atom": "Mg1", "which": "the defect's own Mg", "neighbours_in_r²SCAN": "4 O at 1.93 to 2.03 Å", "Bader_charge_in_r²SCAN_e": 1.66, "against": "the line of Mg_Zn(0) in the same crystal", "shift_eV": {"r²SCAN": 1.03, "HSE06": 1.07, "PBEsol": 0.98}, "agreement_between_methods": "The three methods agree on the sign. They span 0.09 eV, or 9% of their mean size.", "parts_in_r²SCAN_eV": {"initial_state": 1.02, "screening": 0.01}, "alignment_and_images_included_in_r²SCAN_eV": 0.85, "reference_sites_in_r²SCAN": [{"neighbours": "4 O at 1.95 to 1.96 Å", "Bader_charge_e": 1.66}], "shift_in_r²SCAN_in_a_cell_of_280_sites_eV": 1.02}, {"line": "Sn 3d", "atom": "Sn2", "which": "the defect's own Sn", "neighbours_in_r²SCAN": "4 O at 1.97 to 1.99 Å", "Bader_charge_in_r²SCAN_e": 2.32, "against": "the line of Sn_Zn(+2) in the same crystal", "shift_eV": {"r²SCAN": 0.01, "HSE06": 0.0, "PBEsol": 0.0}, "agreement_between_methods": "The three methods agree that it's within 0.1 eV of zero. They span 0.01 eV.", "parts_in_r²SCAN_eV": {"initial_state": -0.01, "screening": 0.02}, "alignment_and_images_included_in_r²SCAN_eV": 0.0, "reference_sites_in_r²SCAN": [{"neighbours": "4 O at 1.97 to 1.99 Å", "Bader_charge_e": 2.32}], "shift_in_r²SCAN_in_a_cell_of_280_sites_eV": 0.02}, {"line": "O 1s", "atom": "O8", "which": "the O whose bonds the defect changes most, or one of several such, which is on or near a site of its own, 2.0 Å from the nearest part of the defect", "neighbours_in_r²SCAN": "1 Sn at 1.98 Å, 1 Mg at 2.03 Å and 2 Zn at 2.08 to 2.09 Å", "Bader_charge_in_r²SCAN_e": -1.32, "against": "the line of O in the perfect crystal", "shift_eV": {"r²SCAN": 1.82, "HSE06": 1.98, "PBEsol": 1.64}, "agreement_between_methods": "The three methods agree on the sign. They span 0.34 eV, or 19% of their mean size.", "parts_in_r²SCAN_eV": {"initial_state": 1.81, "screening": 0.01}, "alignment_and_images_included_in_r²SCAN_eV": 0.87, "reference_sites_in_r²SCAN": [{"neighbours": "4 Zn at 1.97 to 1.98 Å", "Bader_charge_e": -1.27}], "shift_in_r²SCAN_in_a_cell_of_280_sites_eV": 1.8}], "structure_in_r²SCAN": {"shape": "One Mg lies on a 4-fold site of Zn, with 4 O at 1.93 to 2.03 Å. One Sn lies on a 4-fold site of Zn, with 4 O at 1.97 to 1.99 Å. Those two atoms are 3.27 Å apart.", "largest_force_eV_per_Å": 0.03, "triplet_above_the_closed_shell_at_this_structure_and_k_point_eV": 1.88, "nearest_and_most_shifted_atoms": {"columns": "atom, x, y and z (Å from the defect's middle), Bader charge (e), and initial-state shift (eV; Mg 2p, O 1s, Sn 3d and Zn 2p) from its own site in the perfect crystal, or for one of the defect's own atoms from its reference", "rows": ["Mg1 0.000 -0.961 -1.325 +1.66 +1.02", "Sn2 0.000 0.961 1.325 +2.32 -0.01", "O3 1.629 -1.854 -1.845 -1.36 +0.41", "O4 -1.630 -1.854 -1.845 -1.36 +0.40", "O5 -0.001 0.951 -1.749 -1.36 +0.79", "O6 1.633 1.904 0.743 -1.26 +1.89", "O7 -1.634 1.902 0.743 -1.26 +1.88", "O8 0.001 -0.917 0.709 -1.32 +1.81", "O9 0.000 0.956 3.312 -1.26 +1.86", "O10 0.000 -0.901 -4.394 -1.28 +0.63", "Zn11 1.638 -1.852 -3.833 +1.27 +0.54", "Zn12 -1.641 -1.852 -3.833 +1.27 +0.54", "Zn13 0.001 0.972 -3.809 +1.27 +0.79", "Zn14 1.631 -3.735 -1.253 +1.28 +0.56", "Zn15 -1.631 -3.735 -1.252 +1.28 +0.56", "Zn16 3.254 -0.926 -1.244 +1.28 +0.63", "Zn17 1.661 1.926 -1.350 +1.28 +1.03", "Zn18 -1.664 1.926 -1.348 +1.28 +1.03", "Zn19 1.696 -1.921 1.389 +1.27 +1.04", "Zn20 -1.699 -1.922 1.389 +1.27 +1.05"]}, "references": {"Mg_Zn(0)": "One Mg lies on a 4-fold site of Zn, with 4 O at 1.95 to 1.96 Å.", "Sn_Zn(+2)": "One Sn lies on a 4-fold site of Zn, with 4 O at 1.97 to 1.99 Å."}, "primitive_cell_Å": ["3.2354 0.0000 0.0000", "-1.6177 2.8020 0.0000", "0.0000 0.0000 5.2115"], "supercell_matrix": [[2, 4, -1], [1, -3, -1], [-4, -3, -1]], "nearest_image_Å": 12.4}, "run_times": ["r²SCAN relaxation in VASP, with core levels and a triplet's single point, 3 runs (140 atoms): 430 to 1,095 s each on 16 vCPUs (AMD EPYC).", "r²SCAN relaxation of the perfect cell in VASP, with core levels (140 atoms): 606 s on 16 vCPUs (AMD EPYC).", "r²SCAN single point in VASP, and its Bader charges in critic2, 4 runs (140 atoms): 382 to 525 s each on 16 vCPUs (AMD EPYC).", "r²SCAN single points without a core hole and with each, in VASP, from a semilocal warm-up, 4 runs (140 atoms): 648 to 1,777 s each on 16 vCPUs (AMD EPYC, Intel Xeon).", "HSE06 single point without a core hole, in VASP, from a semilocal warm-up, 4 runs (140 atoms): 999 to 1,741 s each on 16 vCPUs (AMD EPYC, Intel Xeon).", "HSE06 single point with a core hole, in VASP, from a semilocal warm-up, 6 runs (140 atoms): 1,555 to 2,698 s each on 16 vCPUs (AMD EPYC).", "PBEsol single points without a core hole and with each, in VASP, from a semilocal warm-up, 4 runs (140 atoms): 322 to 811 s each on 16 vCPUs (AMD EPYC).", "PBEsol single point without a core hole, in VASP, from a semilocal warm-up (140 atoms): 241 s on 16 vCPUs (AMD EPYC).", "r²SCAN relaxation in VASP, with core levels and a triplet's single point, 3 runs (280 atoms): 2,308 to 5,026 s each on 32 vCPUs (AMD EPYC).", "r²SCAN relaxation of the perfect cell in VASP, with core levels (280 atoms): 1,382 s on 32 vCPUs (AMD EPYC).", "r²SCAN single points without a core hole and with each, in VASP, from a semilocal warm-up, 4 runs (280 atoms): 1,692 to 9,463 s each on 32 vCPUs (AMD EPYC, Intel Xeon)."]}